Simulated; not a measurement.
{"formula": "Y3Ni7Rh2", "space_group": "R-3m", "property": "electric field gradients and quadrupole couplings", "method": {"name": "r²SCAN", "program": "our DFT code", "known_error": "In our tests on 74 crystals, none a known magnet or with a U, 83 quadrupole couplings lay typically 10% from the measured ones, but small ones can be far off, and in four salts with nearly degenerate d orbitals Fe's Mössbauer splittings were mostly 1.6 to 3 times too large."}, "notes": ["The gradients are for atoms at rest. Vzz is the tensor's principal value of largest size. A coupling is the size of eQVzz/h, for the isotope's tabulated quadrupole moment Q (Stone, IAEA, INDC(NDS)-0833, 2021). A site's number counts its element's sites in the structure's order.", "The gradients are those of the magnetic state, whose order, uneven filling of the orbitals or slight distortion can give a site a gradient or an asymmetry that the structure's symmetry forbids. Where it makes a site's atoms differ, the largest is given. An NQR line leaves out the hyperfine field of that order, which would split it."], "caution": "Some of these results are doubtful; see the notes after them.", "structure": {"cell": {"a": 4.98, "c": 24.829}, "sites": [["Y", "3a", 0, 0, 0], ["Y", "6c", 0, 0, 0.139], ["Ni", "3b", 0, 0, 0.5], ["Ni", "18h", 0.1667, 0.8333, 0.2487], ["Rh", "6c", 0, 0, 0.3322]], "relaxed_in": "r²SCAN", "starting_structure": "a calculated one from the Alexandria database"}, "values": {"sites": {"Y1": {"Vzz_1e21_V_per_m2": 8.95, "asymmetry": 0.0}, "Y2": {"Vzz_1e21_V_per_m2": 0.85, "asymmetry": 0.0}, "Ni1": {"Vzz_1e21_V_per_m2": -2.58, "asymmetry": 0.0, "Vzz_axis": "along c", "isotope": "61Ni", "quadrupole_coupling_size_MHz": 10.1, "highest_NQR_line_MHz": 5.05}, "Ni2": {"Vzz_1e21_V_per_m2": 2.11, "asymmetry": 0.78, "Vzz_axis": "at right angles to c", "isotope": "61Ni", "quadrupole_coupling_size_MHz": 8.28, "highest_NQR_line_MHz": 4.54}, "Rh": {"Vzz_1e21_V_per_m2": -2.25, "asymmetry": 0.0}}}, "ground_state": {"method": "r²SCAN", "program": "our DFT code", "energy_above_hull_meV_per_atom": 71, "magnetic_order": "ferromagnetic", "kind_of_order_is_decided_in_this_method": false}, "notes_on_the_results": {"notes": ["By Löwdin's projections, Ni1's d orbitals hold 8.86 electrons, and dxy + dx²−y² − (dxz + dyz)/2 − dz² is +0.12, with z along the axis of Vzz; Ni2's d orbitals hold 8.83 electrons, and dxy + dx²−y² − (dxz + dyz)/2 − dz² is −0.09, with z along the axis of Vzz. These counts move charge from anions to cations, so they compare only between sites with like neighbours, and to about 0.03 electron. A positive imbalance makes Vzz more positive, but uneven p orbitals, which aren't counted, often outweigh it.", "The gradient at Ni1 and Ni2 is less sure than the known error says. In our repeats of gradients over 0.3 × 10²¹ V/m² that passed our other checks, our DFT code's and VASP's sizes differed by over a quarter at 17 of 48 sites of Ni and 12 of 44 of Ir, against 4% of all others.", "At Y1, Y2 and Rh, a coarser mesh of k-points may change the gradient by up to a quarter, or by 0.04 × 10²¹ V/m² where it is small.", "The remaining notes are on the crystal's structure and ground state.", "The magnetic order is undecided, since the lowest states are too close to rank with confidence. DFT often gives a metal weak moments that the real one lacks, so this one's may not be real.", "The ground state leaves out spin–orbit coupling, which is strong on Rh, and can change or remove the moments, and with them the order and any gap."]}, "run_times": {"this_property": ["Our DFT code, r²SCAN single point with electric field gradients, 2 runs (12 atoms, spin-polarised): 26 s (500 k-points) and 59 s (1,323 k-points) on 16 vCPUs (AMD EPYC).", "Our DFT code, r²SCAN single point (12 atoms, 512 k-points, spin-polarised): 44 s on 16 vCPUs (Intel Xeon).", "Together these used 34 vCPU-minutes."]}}